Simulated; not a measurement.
{"formula": "MnRhTiS4", "space_group": "Cm", "property": "plasma frequency and Fermi velocity", "method": {"name": "r²SCAN", "program": "The DFT code and BoltzTraP2 26.3.1", "known_error": "In our tests on 28 metals, its plasma frequencies missed the measured ones by 13% in the median and were mostly too high, most of all in the magnets Fe and FeSn, at 1.7 and 2.6 times the measured."}, "notes": ["BoltzTraP2 interpolated the bands from 1334 irreducible k-points. The sums over the Fermi surface are at 300 K, without spin–orbit coupling. The plasma frequency is Drude's, unscreened. All electrons are taken to have one mean free path λ, which isn't calculated. Correlations that make electrons heavier are left out.", "These are the figures of the magnetic order that is given, and can change much with that order.", "The remaining notes are on the crystal's structure and ground state.", "Without a U, r²SCAN can turn an insulating sulfide or selenide with moments into a metal, as r²SCAN did GaV₄S₈ in our tests, though most such metals had no gap in HSE06 either.", "r²SCAN can give a metal moments that are too large, or that the real one lacks, and can choose the wrong order."], "structure": {"cell": {"a": 12.959, "b": 3.466, "c": 5.922, "beta": 115}, "sites": [["Mn", "2a", 0, 0, 0], ["Rh", "2a", 0.2566, 0, 0.2907], ["Ti", "2a", 0.7417, 0, 0.6902], ["S", "2a", 0.1157, 0, 0.4576], ["S", "2a", 0.3565, 0, 0.0141], ["S", "2a", 0.6401, 0, 0.9884], ["S", "2a", 0.8785, 0, 0.5364]], "relaxed_in": "r²SCAN", "starting_structure": "a calculated one from the Open Quantum Materials Database"}, "values": {"plasma_frequency_eV": 1.57, "rms_fermi_velocity_1e5_m_per_s": 2.55, "resistivity_times_mean_free_path_1e-16_ohm_m2": 55.3, "lowest_plasma_frequency_eV": 0.87, "highest_plasma_frequency_eV": 2.05, "resistivity_times_mean_free_path_along_best_axis_1e-16_ohm_m2": 32.0, "resistivity_times_mean_free_path_along_worst_axis_1e-16_ohm_m2": 159, "spin_polarisation_of_current_percent": -98}, "ground_state": {"method": "r²SCAN", "program": "dft", "energy_above_hull_meV_per_atom": 57, "magnetic_order": "ferrimagnetic"}, "notes_on_the_results": {"notes": ["The plasma frequency is 2.05 eV along b, 1.55 at 10° from c and 0.87 at 10° from the normal to the bc plane, with a root mean square of 1.57.", "The resistivity times λ is 32.0 × 10⁻¹⁶ Ω m² along b, 60.0 at 9° from c and 159 at 9° from the normal to the bc plane, with a harmonic mean of 55.3.", "The mean plasma frequency is 0.15 eV for the majority spin and 1.56 eV for the minority spin, which add in squares. In these sums the two spins have 0.01 and 0.24 states per eV and atom, with root-mean-square velocities of 1.58 and 2.57 × 10⁵ m/s. With one relaxation time, the current's spin polarisation is 98%, in favour of the minority spin."]}, "run_times": {"this_property": ["r²SCAN single point with band energies, 6 runs (7 atoms, 784 k-points, spin-polarised): from 30 s (bands at 320 k-points) to 70 s (bands at 667 k-points) on 16 vCPUs (AMD EPYC), summing to 4.3 min.", "BoltzTraP2, band interpolation and Boltzmann transport, 3 runs (7 atoms, 5 bands): from 4 s (176 irreducible k-points) to 8 s (1,334 irreducible k-points) on 4 vCPUs (AMD EPYC), summing to 16 s.", "Together these used 70 vCPU-minutes."]}}